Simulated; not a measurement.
{"formula": "Ti5NiRh4", "space_group": "P4/mmm", "property": "orbital make-up of the electronic states", "method": {"name": "r²SCAN, with Löwdin's projections of the states", "program": "our DFT code", "known_error": "In our tests on 61 crystals, our DFT code and VASP agreed within 0.05 eV on a centre and 1 point on a share nine times in ten, but another choice of orbitals often changes a share by 10 to 60% of itself, and typically moves a centre by 0.1 eV, or by 0.3 for an early metal's d and 0.7 for a metal's p."}, "notes": ["Our DFT code projects the states on free atoms' orbitals, made orthogonal by Löwdin's method, and our own script averages over energy, so counts and shares are approximate.", "A shell's centre is the mean energy of the middle 80% of its filled states, over all its element's atoms, and its marks are the means around their 10% and 90% points. Its count includes its share of the bonds, so a formally empty shell has one too.", "Energies are from the Fermi level, and states are counted down to −12 eV, or −17 for Ti 3d. A shell may have gaps between its marks, so its centre is a mean and needn't be a level. Weight in a distant band can pull a mark far out, and the centre too.", "Densities of states are of both spins, and are converged to about 5%, except beside narrow peaks and in dips. Those at the Fermi level are averaged over about 0.1 eV, so beside a steep edge they take in its tail.", "The rest of the states lies in shells that aren't named, such as most elements' outer s, or in no orbital, as between the atoms. Most metals' empty p shells aren't projected on, so their neighbours' counts and shares take in part of that weight.", "The remaining notes are on the crystal's structure and ground state.", "r²SCAN can give a metal moments that are too large, or that the real one lacks, and can choose the wrong order."], "caution": "The crystal's structure or ground state is in some doubt; see the notes after the results.", "values": {"filled_shells": {"Ti 3d": {"electrons_per_atom": 2.8, "centre_eV": -2.69, "lower_mark_eV": -4.9, "upper_mark_eV": -0.3}, "Ni 3d": {"electrons_per_atom": 8.7, "centre_eV": -2.73, "lower_mark_eV": -3.9, "upper_mark_eV": -1.5}, "Rh 4d": {"electrons_per_atom": 8.3, "centre_eV": -3.64, "lower_mark_eV": -5.0, "upper_mark_eV": -1.9}}, "states_at_the_fermi_level_per_eV_per_atom": 1.1, "mean_states_per_eV_per_atom_in_ranges_from_the_fermi_level": {"−1.5 to 0 eV": 0.54, "−0.3 to 0 eV": 0.86, "0 to 0.3 eV": 1.53, "0 to 1.5 eV": 1.65}, "shares_at_the_fermi_level_percent": {"Ti 3d": 58, "Rh 4d": 26, "Ni 3d": 7, "the rest": 10}, "states_at_the_fermi_level_per_eV_per_atom_of_its_element": {"Ti 3d": 1.28, "Ni 3d": 0.72, "Rh 4d": 0.7}}, "structure": {"cell": {"a": 3.139, "c": 14.699}, "sites": [["Ti", "1a", 0, 0, 0], ["Ti", "2g", 0, 0, 0.2031], ["Ti", "2g", 0, 0, 0.4052], ["Ni", "1d", 0.5, 0.5, 0.5], ["Rh", "2h", 0.5, 0.5, 0.1011], ["Rh", "2h", 0.5, 0.5, 0.3045]], "relaxed_in": "r²SCAN", "starting_structure": "a calculated one from the Alexandria database"}, "ground_state": {"method": "r²SCAN", "program": "our DFT code", "energy_above_hull_meV_per_atom": 50, "magnetic_order": "antiferromagnetic", "kind_of_order_is_decided_in_this_method": false}, "notes_on_the_results": {"notes": ["Within 1.5 eV of the Fermi level the density of states, per eV and atom and averaged over about 0.1 eV, is highest (2.16) at +1.00 eV. It stays above half of that from −0.03 to +1.43 eV. Within 1.5 eV of the Fermi level it is lowest (0.30) at −1.20 eV.", "The remaining notes are on the crystal's structure and ground state.", "Started from a learned potential's guess instead, DFT relaxes the crystal into another form, with space group P4/mmm and 14.47 Å³ per atom, which is 12 meV per atom lower, and which the energy above the hull doesn't count."]}, "run_times": {"this_property": ["Our DFT code, r²SCAN single point with density of states (20 atoms, 8×8×8 k-mesh, 15×15×15 k-mesh for the density of states, spin-polarised): 2.1 min on 16 vCPUs (AMD EPYC)."]}}